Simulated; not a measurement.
{"formula": "TiH", "space_group": "P4_2/mmc", "property": "Raman spectrum", "method": {"name": "harmonic modes at Γ, from force constants by perturbation theory in r²SCAN", "program": "The DFT code, with our own scripts for the modes and their symmetries", "known_error": "In our tests on 8 metals, half of 23 measured Raman lines were met within 2.1%, but three were 13 to 15% off."}, "notes": ["Only a few kinds of bond are examined in naming a mode's motion, so it may also stretch others.", "The lines' areas aren't calculated.", "The k-points can move a metal's low modes far: in our tests a denser mesh raised one by half in one metal, and made a large imaginary one real in another."], "caution": "Some of these results are doubtful; see the notes after them.", "structure": {"cell": {"a": 2.947, "c": 4.559}, "sites": [["Ti", "2c", 0, 0.5, 0], ["H", "2e", 0, 0, 0.25]], "relaxed_in": "r²SCAN", "starting_structure": "a calculated one from the Materials Project"}, "values": {"lines_allowed_by_symmetry": 2, "strongest_line_cm-1": null, "strongest_line_percent_of_area": null, "strongest_line_efficiency_1e-9_per_cm_per_sr": null, "total_efficiency_1e-9_per_cm_per_sr": null, "lines": [{"frequency_cm-1": 1335, "symmetry": "Eg", "kinetic_energy_and_motion": "H 100%; stretches Ti–H"}, {"frequency_cm-1": 1445, "symmetry": "B1g", "kinetic_energy_and_motion": "H 100%; stretches Ti–H"}], "optical_modes_by_where_symmetry_allows_them": {"Raman": "B1g + Eg", "infrared": "A2u + 2Eu", "neither Raman nor infrared": "B2u"}}, "ground_state": {"method": "r²SCAN", "program": "dft", "energy_above_hull_meV_per_atom": 0, "magnetic_order": "none"}, "notes_on_the_results": {"notes": ["In r²SCAN the crystal has no gap, so any laser would be in resonance.", "A separate calculation of its harmonic spectrum, by frozen waves, found no imaginary mode at its own wavevectors."]}, "run_times": {"this_property": ["r²SCAN DFPT Γ-point phonons with their ground state (4 atoms, 4,840 k-points): 2.3 min on 16 vCPUs (Intel Xeon)."]}}